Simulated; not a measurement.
{"formula": "ScPdCu4", "space_group": "F-43m", "property": "relaxed structure and formation energy", "method": {"name": "r²SCAN", "program": "dft", "known_error": "On alloys and other crystals with few anions or none in our tests, it missed measured formation enthalpies by 0.05 eV per atom and volumes by 1.5% on average. Its competing phases and elements may have used one too. Put on one zero, their energies agreed within 0.13 meV per atom in nine of ten, but about one magnetic run in fifty ended in another state."}, "notes": ["A learned potential took the relaxation's first steps, and DFT finished it. No distortion of lower symmetry was looked for, except any that an order of spins or orbitals brings, so the crystal may be unstable against one.", "The hull is built from a list of measured and predicted phases of these elements, in the same method. Most of those were relaxed by a learned potential and then loosely by DFT, which in a few left the potential's cell as it was.", "In our tests the cohesive energies of 22 transition metals missed by 0.4 eV per atom on average, and a compound carries its elements' errors in proportion.", "The states at the Fermi level are averaged over about 0.1 eV.", "The formation energy is relative to hcp Sc (ferromagnetic in r²SCAN, unlike the real metal; the moments lower it by about 40 meV per atom), fcc Pd (ferromagnetic in r²SCAN, unlike the real metal; the moments lower it by about 10 meV per atom) and fcc Cu.", "Our list of phases has no other structure of this formula, so none was compared."], "values": {"formation_energy_eV_per_atom": -0.35, "energy_above_hull_meV_per_atom": 0, "cohesive_energy_eV_per_atom": 4.3, "band_gap_eV": 0.0, "states_at_fermi_level_per_eV_per_atom": 0.7, "unenhanced_sommerfeld_coefficient_mJ_per_K2_per_mol_of_atoms": 1.66, "density_g_per_cm3": 8.37, "volume_Å3_per_atom": 13.41, "magnetic_order": "none", "dimensions_of_bonding": 3, "is_polar": false, "nearest_neighbours_Å": {"Cu–Cu": 2.41, "Pd–Cu": 2.84, "Sc–Cu": 2.84}, "neighbours": {"Sc": "12 Cu at 2.84 Å and 4 Pd at 2.97 Å", "Pd": "12 Cu at 2.84 Å and 4 Sc at 2.97 Å", "Cu": "6 Cu (3 at 2.41 and 3 at 2.43 Å), 3 Pd at 2.84 Å and 3 Sc at 2.84 Å [icosahedron]"}, "lowest_mixture_of_other_formulas": [{"formula": "ScCu5", "space_group": "F-43m", "share_of_atoms": 0.6, "formation_energy_eV_per_atom": -0.166, "structure_is_by_analogy": true}, {"formula": "Sc2Pd5Cu", "space_group": "Pbam", "share_of_atoms": 0.267, "formation_energy_eV_per_atom": -0.832, "structure_is_by_analogy": true}, {"formula": "Cu", "share_of_atoms": 0.133}], "energy_above_that_mixture_meV_per_atom": -28}, "structure": {"cell": {"a": 6.852}, "sites": [["Sc", "4a", 0, 0, 0], ["Pd", "4c", 0.25, 0.25, 0.25], ["Cu", "16e", 0.6245, 0.6245, 0.6245]], "relaxed_in": "r²SCAN", "before_relaxation": {"source": "a calculated one, made by putting other elements into a structure from the Materials Project or the Crystallography Open Database and relaxing it with the learned potential PET-OMat", "space_group": "F-43m", "cell": {"a": 6.915}, "sites": [["Sc", "4a", 0, 0, 0], ["Pd", "4c", 0.25, 0.25, 0.25], ["Cu", "16e", 0.6247, 0.6247, 0.6247]]}}, "notes_on_the_results": {"notes": ["The relaxed crystal is itself among the listed phases, one from OQMD.", "No lower state came from starting with parallel or opposed spins."]}, "run_times": {"relaxation_and_ground_state": ["r²SCAN single point, 9 runs: from 6 s (6 atoms, 8×8×8 k-mesh, light settings) to 29 s (12 atoms, 216 k-points, spin-polarised, light settings) on 4 vCPUs (AMD EPYC), summing to 1.9 min.", "r²SCAN relaxation (6 atoms, 8×8×8 k-mesh, 5 steps): 11 s on 4 vCPUs (AMD EPYC).", "r²SCAN single point with band energies (6 atoms, 8×8×8 k-mesh, bands at 108 k-points): 13 s on 4 vCPUs (AMD EPYC).", "Together these used 9.3 vCPU-minutes."]}}